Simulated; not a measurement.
{"material": "amorphous TiO₂ on 3C-SiC", "family": "amorphous insulators on silicon, germanium and other cubic channels", "design": {"channel": "3C-SiC", "host": "Ti", "guest": null, "share": 0.4, "nitrogen": 0}, "what": "one periodic stack of amorphous TiO₂ and 3C-SiC(001), with two interfaces", "formula": "Ti28C60O76Si70", "method": "A stack is periodic, with two abrupt interfaces on 3C-SiC(001), and has no native oxide, interlayer, hydrogen or fixed charge. Both of the channel's faces end in Si. The insulator has just enough extra anions to take the electrons of the faces' cut bonds. The insulator was melted and quenched between the faces by the learned potential PET-MAD, with every mass set to 25 u, under restraints that keep the channel whole, its back bonds free of anions, the anions apart and the film unpolarised. Then r²SCAN relaxed it for up to about eight steps at one k-point, with the channel's inner planes held, and lined up the two sides by the potentials at their atoms. The insulator's edges are medians over 6 cells of the glass alone, which PET-MAD quenched and r²SCAN relaxed. They are from PBE0 with 1/ε∞ of exact exchange, in one snapshot of PET-MAD's zero-point and 300 K vibrations. The channel's edges are HSE06's at r²SCAN's lattice, with the valence edge raised as spin–orbit coupling raises r²SCAN's. The code is our DFT code, but for the channel's lattice and spin–orbit shift and the glass's ε∞, which are VASP's.", "check_against_measurements": {"summary": "This method failed its check, against internal photoemission from one group on 12 channels and photoemission from seven groups on silicon. Between channels, a change in the insulator's conduction edge over the channel's valence edge was 0.68 eV off (root mean square), where 0.5 was allowed and predicting no change gives 0.70. A change of insulator was 0.69 eV off for electrons, against 0.64, and 0.87 for holes, against 0.92. Without silica, both were about twice as far off as predicting no change. Against internal photoemission, the conduction edges of insulators other than silica lay 0.5 eV too low on silicon, on average, and 0.5 eV too high on germanium. Barriers for holes were 0.7 eV too high on average, and Al₂O₃'s and HfO₂'s on silicon 0.9 to 2.3 eV too high. Nine of the alloy channels weren't compared, SiGe among them. The channel's gap, which the barrier for electrons subtracts, is unchecked, as are the density, the permittivity and the bonds.", "properties": {}}, "caveats": ["The potential feels no long-range field, and it sets where the ions near the interface end up, and so the interface's dipole. Melting eight pairs again in r²SCAN moved their mean barriers by up to 0.7 eV, and the standard errors leave that out.", "A stack has a gap if r²SCAN gives it over 0.3 eV at its one k-point. The others are averaged in, and the mean is unsound if they are the majority.", "By our own rule, a cell is partly crystallised if its cations' strongest Bragg peak is over half a perfect crystal's. Glassy ones have 0.15 to 0.4 of it, and some lie between.", "The hybrid's gaps of these glasses can miss those of real films by about 2 eV either way. Silica's is 9.9 eV against a measured 8.9 (Afanas'ev and Stesmans, 2000)."], "this_stack": {"electron_barrier_ev": -0.635, "hole_barrier_ev": 3.074, "r2scan_gap_at_one_k_point_ev": 0.217}, "mean_of_all_stacks": {"electron_barrier_ev": 0.637, "hole_barrier_ev": 1.802, "percent_with_a_gap": 90.0}, "partly_crystallised": false, "strongest_bragg_peak_of_the_cations": 0.341, "mean_atom_of_the_channel_faces": {"bonds_to_insulator_anions": 2.05, "bonds_to_insulator_cations": 0.0, "bonds_along_the_face": 0.0, "share_with_under_four_bonds": 0.0}, "largest_force_left_ev_angstrom": 0.093, "quench_ps": 13.8, "structure_from_learned_potential": {"lattice_angstrom": [[8.708, 4.354, 0.0], [-4.354, 8.708, 0.0], [0.0, 0.0, 32.082]], "sites_fractional": [["Si", 0.9666, 0.9902, 0.4067], ["Si", 0.3219, 0.1063, 0.42], ["Si", 0.1693, 0.3946, 0.4087], ["Si", 0.5306, 0.5155, 0.4106], ["Si", 0.3847, 0.8163, 0.4105], ["Si", 0.6871, 0.8944, 0.4024], ["Si", 0.608, 0.2041, 0.4031], ["Si", 0.8865, 0.2947, 0.4016], ["Si", 0.8158, 0.6055, 0.4016], ["Si", 0.0985, 0.6969, 0.4037], ["C", 0.2496, 0.2501, 0.378], ["C", 0.3449, 0.9585, 0.3741], ["C", 0.4493, 0.6541, 0.3767], ["C", 0.5515, 0.3591, 0.374], ["C", 0.6462, 0.0496, 0.3706], ["C", 0.7499, 0.7506, 0.3698], ["C", 0.8509, 0.4497, 0.3698], ["C", 0.943, 0.143, 0.3715], ["C", 0.0454, 0.8519, 0.3732], ["C", 0.1462, 0.545, 0.3719], ["Si", 0.1018, 0.1968, 0.341], ["Si", 0.1989, 0.9041, 0.3404], ["Si", 0.3018, 0.5983, 0.3409], ["Si", 0.3971, 0.3026, 0.3416], ["Si", 0.4933, 0.0007, 0.3391], ["Si", 0.5958, 0.6994, 0.3392], ["Si", 0.6984, 0.4022, 0.3381], ["Si", 0.7963, 0.0974, 0.3375], ["Si", 0.8998, 0.8011, 0.3378], ["Si", 0.0009, 0.4986, 0.3374], ["C", 0.15, 0.05, 0.3054], ["C", 0.45, 0.15, 0.3054], ["C", 0.35, 0.45, 0.3054], ["C", 0.65, 0.55, 0.3054], ["C", 0.55, 0.85, 0.3054], ["C", 0.85, 0.95, 0.3054], ["C", 0.75, 0.25, 0.3054], ["C", 0.05, 0.35, 0.3054], ["C", 0.95, 0.65, 0.3054], ["C", 0.25, 0.75, 0.3054], ["Si", 0.0, 0.0, 0.2714], ["Si", 0.3, 0.1, 0.2714], ["Si", 0.2, 0.4, 0.2714], ["Si", 0.5, 0.5, 0.2714], ["Si", 0.4, 0.8, 0.2714], ["Si", 0.7, 0.9, 0.2714], ["Si", 0.6, 0.2, 0.2714], ["Si", 0.9, 0.3, 0.2714], ["Si", 0.8, 0.6, 0.2714], ["Si", 0.1, 0.7, 0.2714], ["C", 0.25, 0.25, 0.2375], ["C", 0.35, 0.95, 0.2375], ["C", 0.45, 0.65, 0.2375], ["C", 0.55, 0.35, 0.2375], ["C", 0.65, 0.05, 0.2375], ["C", 0.75, 0.75, 0.2375], ["C", 0.85, 0.45, 0.2375], ["C", 0.95, 0.15, 0.2375], ["C", 0.05, 0.85, 0.2375], ["C", 0.15, 0.55, 0.2375], ["Si", 0.1, 0.2, 0.2036], ["Si", 0.2, 0.9, 0.2036], ["Si", 0.3, 0.6, 0.2036], ["Si", 0.4, 0.3, 0.2036], ["Si", 0.5, 1.0, 0.2036], ["Si", 0.6, 0.7, 0.2036], ["Si", 0.7, 0.4, 0.2036], ["Si", 0.8, 0.1, 0.2036], ["Si", 0.9, 0.8, 0.2036], ["Si", 1.0, 0.5, 0.2036], ["C", 0.15, 0.05, 0.1696], ["C", 0.45, 0.15, 0.1696], ["C", 0.35, 0.45, 0.1696], ["C", 0.65, 0.55, 0.1696], ["C", 0.55, 0.85, 0.1696], ["C", 0.85, 0.95, 0.1696], ["C", 0.75, 0.25, 0.1696], ["C", 0.05, 0.35, 0.1696], ["C", 0.95, 0.65, 0.1696], ["C", 0.25, 0.75, 0.1696], ["Si", 0.0, 0.0, 0.1357], ["Si", 0.3, 0.1, 0.1357], ["Si", 0.2, 0.4, 0.1357], ["Si", 0.5, 0.5, 0.1357], ["Si", 0.4, 0.8, 0.1357], ["Si", 0.7, 0.9, 0.1357], ["Si", 0.6, 0.2, 0.1357], ["Si", 0.9, 0.3, 0.1357], ["Si", 0.8, 0.6, 0.1357], ["Si", 0.1, 0.7, 0.1357], ["C", 0.25, 0.25, 0.1018], ["C", 0.35, 0.95, 0.1018], ["C", 0.45, 0.65, 0.1018], ["C", 0.55, 0.35, 0.1018], ["C", 0.65, 0.05, 0.1018], ["C", 0.75, 0.75, 0.1018], ["C", 0.85, 0.45, 0.1018], ["C", 0.95, 0.15, 0.1018], ["C", 0.05, 0.85, 0.1018], ["C", 0.15, 0.55, 0.1018], ["Si", 0.101, 0.1944, 0.0683], ["Si", 0.1956, 0.8952, 0.0653], ["Si", 0.2985, 0.5995, 0.0669], ["Si", 0.3996, 0.3004, 0.0691], ["Si", 0.4999, 0.0014, 0.0674], ["Si", 0.6029, 0.7047, 0.066], ["Si", 0.6989, 0.4043, 0.0689], ["Si", 0.7984, 0.1007, 0.0679], ["Si", 0.8994, 0.8, 0.0644], ["Si", 0.0017, 0.4987, 0.068], ["C", 0.1455, 0.0457, 0.0316], ["C", 0.4461, 0.1532, 0.0352], ["C", 0.3531, 0.4475, 0.035], ["C", 0.6518, 0.5522, 0.0332], ["C", 0.552, 0.856, 0.0306], ["C", 0.8451, 0.9566, 0.0308], ["C", 0.7469, 0.2552, 0.0366], ["C", 0.0543, 0.345, 0.0363], ["C", 0.9518, 0.6423, 0.031], ["C", 0.244, 0.744, 0.0295], ["Si", 0.9881, 0.0202, 0.9949], ["Si", 0.3015, 0.0933, 0.0005], ["Si", 0.2085, 0.3788, 0.0026], ["Si", 0.4982, 0.5075, 0.0008], ["Si", 0.399, 0.8001, 0.999], ["Si", 0.6885, 0.942, 0.9939], ["Si", 0.5917, 0.2233, 0.0033], ["Si", 0.9009, 0.2988, 0.0048], ["Si", 0.8061, 0.574, 0.9975], ["Si", 0.1022, 0.6575, 0.992], ["O", 0.9956, 0.9353, 0.9529], ["O", 0.5783, 0.9295, 0.5885], ["Ti", 0.8737, 0.4349, 0.638], ["O", 0.551, 0.0725, 0.5087], ["O", 0.8747, 0.473, 0.5808], ["O", 0.5351, 0.7194, 0.7371], ["O", 0.7733, 0.6546, 0.9559], ["O", 0.3378, 0.9227, 0.5385], ["Ti", 0.894, 0.7987, 0.7471], ["O", 0.9543, 0.6509, 0.4278], ["O", 0.6986, 0.4741, 0.5105], ["O", 0.0314, 0.9343, 0.7569], ["O", 0.2296, 0.8983, 0.8219], ["O", 0.4297, 0.9522, 0.6684], ["O", 0.7973, 0.7316, 0.61], ["O", 0.2451, 0.1813, 0.4616], ["O", 0.343, 0.9456, 0.4518], ["O", 0.0221, 0.6811, 0.7665], ["O", 0.3314, 0.7804, 0.6078], ["O", 0.2861, 0.6657, 0.6796], ["O", 0.3164, 0.6606, 0.7873], ["O", 0.1126, 0.107, 0.6906], ["O", 0.5462, 0.3631, 0.9767], ["Ti", 0.8791, 0.7907, 0.9307], ["Ti", 0.1771, 0.7841, 0.7795], ["O", 0.0222, 0.3348, 0.4276], ["O", 0.0724, 0.7461, 0.583], ["O", 0.8206, 0.687, 0.7015], ["O", 0.3961, 0.4003, 0.7912], ["O", 0.4125, 0.1582, 0.5933], ["Ti", 0.0867, 0.1482, 0.4902], ["O", 0.2533, 0.5314, 0.6021], ["O", 0.908, 0.256, 0.6479], ["Ti", 0.4049, 0.7969, 0.7009], ["O", 0.4659, 0.3629, 0.542], ["O", 0.3821, 0.262, 0.7111], ["O", 0.0771, 0.0174, 0.5325], ["O", 0.8216, 0.9397, 0.4285], ["Ti", 0.5222, 0.3363, 0.6825], ["O", 0.2193, 0.4623, 0.4521], ["O", 0.7073, 0.4636, 0.6623], ["O", 0.5596, 0.4671, 0.7266], ["O", 0.1954, 0.004, 0.6104], ["O", 0.5526, 0.7526, 0.5132], ["Ti", 0.5431, 0.196, 0.5519], ["O", 0.04, 0.6974, 0.9474], ["Ti", 0.0366, 0.1164, 0.7426], ["O", 0.774, 0.8168, 0.7869], ["O", 0.4308, 0.108, 0.7908], ["O", 0.719, 0.239, 0.5627], ["O", 0.9453, 0.1713, 0.9763], ["O", 0.445, 0.4128, 0.6354], ["Ti", 0.4641, 0.917, 0.4957], ["O", 0.8181, 0.7691, 0.8744], ["O", 0.0471, 0.8055, 0.6649], ["O", 0.554, 0.6104, 0.5775], ["O", 0.3146, 0.8819, 0.7458], ["Ti", 0.796, 0.118, 0.6805], ["O", 0.0136, 0.5696, 0.5167], ["O", 0.351, 0.949, 0.9755], ["O", 0.4784, 0.1616, 0.4306], ["O", 0.1605, 0.2722, 0.6185], ["O", 0.5387, 0.8712, 0.8341], ["Ti", 0.0686, 0.1231, 0.6378], ["O", 0.8102, 0.7702, 0.5334], ["Ti", 0.6541, 0.7749, 0.5666], ["O", 0.4726, 0.4955, 0.4581], ["O", 0.2395, 0.737, 0.428], ["Ti", 0.1734, 0.9018, 0.563], ["Ti", 0.4006, 0.9323, 0.8022], ["O", 0.2552, 0.2386, 0.9763], ["Ti", 0.8703, 0.835, 0.6537], ["O", 0.749, 0.2499, 0.4282], ["Ti", 0.8208, 0.3631, 0.5336], ["Ti", 0.4071, 0.9642, 0.6137], ["Ti", 0.3376, 0.2488, 0.7665], ["Ti", 0.148, 0.6675, 0.639], ["O", 0.6321, 0.0915, 0.9761], ["O", 0.3252, 0.5949, 0.521], ["O", 0.1691, 0.511, 0.9751], ["Ti", 0.5111, 0.5409, 0.5117], ["O", 0.7291, 0.8913, 0.9483], ["O", 0.5535, 0.8464, 0.431], ["O", 0.5429, 0.6974, 0.6591], ["O", 0.1982, 0.3323, 0.5383], ["O", 0.0213, 0.5377, 0.6511], ["Ti", 0.2952, 0.3424, 0.5883], ["Ti", 0.4764, 0.5636, 0.7789], ["O", 0.629, 0.1851, 0.6716], ["O", 0.6829, 0.5631, 0.4279], ["Ti", 0.4282, 0.6074, 0.6188], ["O", 0.1519, 0.2227, 0.7717], ["O", 0.0463, 0.0311, 0.4483], ["Ti", 0.6504, 0.6122, 0.6983], ["O", 0.897, 0.0139, 0.6325], ["O", 0.8678, 0.1836, 0.7293], ["O", 0.4498, 0.6516, 0.9758], ["Ti", 0.9252, 0.6569, 0.559], ["O", 0.8563, 0.4282, 0.9771], ["Ti", 0.1843, 0.4914, 0.5065], ["O", 0.7956, 0.9352, 0.6996], ["O", 0.9427, 0.2657, 0.5028], ["O", 0.608, 0.5975, 0.816], ["Ti", 0.6907, 0.7599, 0.8349]]}, "structure_after_r2scan": {"lattice_angstrom": [[8.708, 4.354, 0.0], [-4.354, 8.708, 0.0], [0.0, 0.0, 32.082]], "sites_fractional": [["Si", 0.9746, 0.987, 0.4058], ["Si", 0.3296, 0.1213, 0.4118], ["Si", 0.1731, 0.3975, 0.4075], ["Si", 0.5353, 0.505, 0.4107], ["Si", 0.3813, 0.8063, 0.4161], ["Si", 0.6998, 0.8983, 0.4008], ["Si", 0.6161, 0.2024, 0.4029], ["Si", 0.8929, 0.297, 0.4026], ["Si", 0.814, 0.6058, 0.4025], ["Si", 0.0919, 0.6963, 0.4031], ["C", 0.2528, 0.2546, 0.3761], ["C", 0.3469, 0.956, 0.3788], ["C", 0.4492, 0.6502, 0.3801], ["C", 0.556, 0.3557, 0.3737], ["C", 0.652, 0.0504, 0.3701], ["C", 0.7524, 0.7496, 0.3698], ["C", 0.8506, 0.4503, 0.3708], ["C", 0.9496, 0.1444, 0.3727], ["C", 0.0449, 0.8497, 0.372], ["C", 0.1449, 0.5457, 0.3721], ["Si", 0.1027, 0.1981, 0.3399], ["Si", 0.2, 0.9028, 0.3408], ["Si", 0.3012, 0.5986, 0.3413], ["Si", 0.4015, 0.3042, 0.3401], ["Si", 0.4966, 0.0002, 0.3397], ["Si", 0.5968, 0.6987, 0.3399], ["Si", 0.701, 0.4023, 0.3378], ["Si", 0.8012, 0.0987, 0.3373], ["Si", 0.9, 0.8005, 0.3369], ["Si", 0.9998, 0.4987, 0.3374], ["C", 0.15, 0.05, 0.3054], ["C", 0.45, 0.15, 0.3054], ["C", 0.35, 0.45, 0.3054], ["C", 0.65, 0.55, 0.3054], ["C", 0.55, 0.85, 0.3054], ["C", 0.85, 0.95, 0.3054], ["C", 0.75, 0.25, 0.3054], ["C", 0.05, 0.35, 0.3054], ["C", 0.95, 0.65, 0.3054], ["C", 0.25, 0.75, 0.3054], ["Si", 0.0, 0.0, 0.2714], ["Si", 0.3, 0.1, 0.2714], ["Si", 0.2, 0.4, 0.2714], ["Si", 0.5, 0.5, 0.2714], ["Si", 0.4, 0.8, 0.2714], ["Si", 0.7, 0.9, 0.2714], ["Si", 0.6, 0.2, 0.2714], ["Si", 0.9, 0.3, 0.2714], ["Si", 0.8, 0.6, 0.2714], ["Si", 0.1, 0.7, 0.2714], ["C", 0.25, 0.25, 0.2375], ["C", 0.35, 0.95, 0.2375], ["C", 0.45, 0.65, 0.2375], ["C", 0.55, 0.35, 0.2375], ["C", 0.65, 0.05, 0.2375], ["C", 0.75, 0.75, 0.2375], ["C", 0.85, 0.45, 0.2375], ["C", 0.95, 0.15, 0.2375], ["C", 0.05, 0.85, 0.2375], ["C", 0.15, 0.55, 0.2375], ["Si", 0.1, 0.2, 0.2036], ["Si", 0.2, 0.9, 0.2036], ["Si", 0.3, 0.6, 0.2036], ["Si", 0.4, 0.3, 0.2036], ["Si", 0.5, 1.0, 0.2036], ["Si", 0.6, 0.7, 0.2036], ["Si", 0.7, 0.4, 0.2036], ["Si", 0.8, 0.1, 0.2036], ["Si", 0.9, 0.8, 0.2036], ["Si", 1.0, 0.5, 0.2036], ["C", 0.15, 0.05, 0.1696], ["C", 0.45, 0.15, 0.1696], ["C", 0.35, 0.45, 0.1696], ["C", 0.65, 0.55, 0.1696], ["C", 0.55, 0.85, 0.1696], ["C", 0.85, 0.95, 0.1696], ["C", 0.75, 0.25, 0.1696], ["C", 0.05, 0.35, 0.1696], ["C", 0.95, 0.65, 0.1696], ["C", 0.25, 0.75, 0.1696], ["Si", 0.0, 0.0, 0.1357], ["Si", 0.3, 0.1, 0.1357], ["Si", 0.2, 0.4, 0.1357], ["Si", 0.5, 0.5, 0.1357], ["Si", 0.4, 0.8, 0.1357], ["Si", 0.7, 0.9, 0.1357], ["Si", 0.6, 0.2, 0.1357], ["Si", 0.9, 0.3, 0.1357], ["Si", 0.8, 0.6, 0.1357], ["Si", 0.1, 0.7, 0.1357], ["C", 0.25, 0.25, 0.1018], ["C", 0.35, 0.95, 0.1018], ["C", 0.45, 0.65, 0.1018], ["C", 0.55, 0.35, 0.1018], ["C", 0.65, 0.05, 0.1018], ["C", 0.75, 0.75, 0.1018], ["C", 0.85, 0.45, 0.1018], ["C", 0.95, 0.15, 0.1018], ["C", 0.05, 0.85, 0.1018], ["C", 0.15, 0.55, 0.1018], ["Si", 0.1008, 0.1951, 0.0686], ["Si", 0.1964, 0.8955, 0.066], ["Si", 0.2991, 0.5988, 0.0674], ["Si", 0.4, 0.2999, 0.0693], ["Si", 0.5008, 0.001, 0.0674], ["Si", 0.6032, 0.7044, 0.0662], ["Si", 0.6991, 0.4039, 0.069], ["Si", 0.7984, 0.1005, 0.0681], ["Si", 0.8999, 0.8, 0.065], ["Si", 0.0018, 0.4985, 0.0684], ["C", 0.1462, 0.0464, 0.0327], ["C", 0.4465, 0.1529, 0.0357], ["C", 0.3533, 0.4469, 0.0357], ["C", 0.6526, 0.5522, 0.0336], ["C", 0.5539, 0.8556, 0.0308], ["C", 0.8464, 0.9559, 0.0313], ["C", 0.7467, 0.2545, 0.0369], ["C", 0.0536, 0.3452, 0.0369], ["C", 0.9532, 0.6429, 0.0321], ["C", 0.2454, 0.744, 0.0307], ["Si", 0.9908, 0.0223, 0.997], ["Si", 0.3014, 0.0933, 0.0018], ["Si", 0.2083, 0.3783, 0.0039], ["Si", 0.4985, 0.5065, 0.002], ["Si", 0.3998, 0.7998, 0.0002], ["Si", 0.6914, 0.9411, 0.9944], ["Si", 0.5918, 0.2218, 0.004], ["Si", 0.9002, 0.2998, 0.0057], ["Si", 0.8079, 0.5756, 0.999], ["Si", 0.1066, 0.6579, 0.995], ["O", 0.0067, 0.9394, 0.9546], ["O", 0.6733, 0.898, 0.5878], ["Ti", 0.9642, 0.4107, 0.6391], ["O", 0.6171, 0.0537, 0.5048], ["O", 0.937, 0.4523, 0.5836], ["O", 0.6255, 0.6989, 0.7371], ["O", 0.7828, 0.6615, 0.9578], ["O", 0.4384, 0.8973, 0.5464], ["Ti", 0.9793, 0.7883, 0.747], ["O", 0.9517, 0.6507, 0.4289], ["O", 0.7675, 0.4469, 0.5067], ["O", 0.1214, 0.9188, 0.7569], ["O", 0.3068, 0.8671, 0.8211], ["O", 0.5215, 0.9249, 0.6652], ["O", 0.888, 0.7089, 0.6098], ["O", 0.2639, 0.1479, 0.4586], ["O", 0.3741, 0.8663, 0.4676], ["O", 0.1041, 0.6653, 0.7661], ["O", 0.421, 0.7433, 0.611], ["O", 0.3669, 0.6508, 0.6855], ["O", 0.3998, 0.6348, 0.7834], ["O", 0.2045, 0.079, 0.6897], ["O", 0.5458, 0.3621, 0.9779], ["Ti", 0.8945, 0.7957, 0.9336], ["Ti", 0.2643, 0.7588, 0.777], ["O", 0.0283, 0.3421, 0.4286], ["O", 0.1673, 0.7091, 0.5828], ["O", 0.9081, 0.672, 0.7018], ["O", 0.4842, 0.381, 0.7942], ["O", 0.5072, 0.1337, 0.5912], ["Ti", 0.1246, 0.0942, 0.4903], ["O", 0.3478, 0.5003, 0.6055], ["O", 0.0041, 0.2321, 0.6461], ["Ti", 0.4943, 0.7796, 0.7009], ["O", 0.5428, 0.346, 0.542], ["O", 0.4808, 0.2401, 0.7136], ["O", 0.1523, 0.9704, 0.534], ["O", 0.8297, 0.9445, 0.4284], ["Ti", 0.6197, 0.3134, 0.6837], ["O", 0.2523, 0.4458, 0.4494], ["O", 0.8045, 0.4356, 0.6679], ["O", 0.6507, 0.446, 0.7289], ["O", 0.2851, 0.9693, 0.6099], ["O", 0.6305, 0.7256, 0.5107], ["Ti", 0.6258, 0.177, 0.547], ["O", 0.0513, 0.7027, 0.9499], ["Ti", 0.1296, 0.0991, 0.7412], ["O", 0.8581, 0.8072, 0.7863], ["O", 0.5102, 0.0968, 0.7962], ["O", 0.7988, 0.2214, 0.5599], ["O", 0.9449, 0.1714, 0.9779], ["O", 0.5456, 0.3883, 0.637], ["Ti", 0.537, 0.8871, 0.4916], ["O", 0.8714, 0.7623, 0.8751], ["O", 0.136, 0.7811, 0.6635], ["O", 0.6481, 0.5848, 0.576], ["O", 0.4106, 0.8686, 0.747], ["Ti", 0.8928, 0.099, 0.6792], ["O", 0.0792, 0.516, 0.5217], ["O", 0.3502, 0.9484, 0.9772], ["O", 0.4851, 0.1543, 0.4297], ["O", 0.2607, 0.2402, 0.6199], ["O", 0.6109, 0.8501, 0.8335], ["Ti", 0.1637, 0.0935, 0.6363], ["O", 0.9003, 0.7361, 0.5322], ["Ti", 0.7373, 0.7469, 0.5608], ["O", 0.5024, 0.447, 0.4592], ["O", 0.228, 0.7354, 0.4285], ["Ti", 0.2656, 0.8661, 0.5622], ["Ti", 0.4757, 0.92, 0.8035], ["O", 0.2546, 0.2381, 0.9778], ["Ti", 0.9596, 0.812, 0.6531], ["O", 0.7549, 0.2499, 0.4291], ["Ti", 0.8995, 0.3526, 0.5319], ["Ti", 0.5011, 0.9409, 0.6091], ["Ti", 0.4259, 0.2333, 0.7681], ["Ti", 0.2456, 0.6432, 0.6402], ["O", 0.631, 0.0894, 0.977], ["O", 0.3935, 0.571, 0.5215], ["O", 0.1691, 0.5112, 0.977], ["Ti", 0.5784, 0.5124, 0.5061], ["O", 0.7397, 0.8956, 0.9485], ["O", 0.5751, 0.8526, 0.4317], ["O", 0.6304, 0.6677, 0.6599], ["O", 0.2791, 0.3106, 0.5398], ["O", 0.1132, 0.5125, 0.6505], ["Ti", 0.3849, 0.319, 0.5866], ["Ti", 0.5644, 0.5408, 0.7783], ["O", 0.7223, 0.1597, 0.6723], ["O", 0.6811, 0.5694, 0.4306], ["Ti", 0.526, 0.5798, 0.6175], ["O", 0.2402, 0.2066, 0.7711], ["O", 0.0601, 0.9956, 0.4489], ["Ti", 0.7401, 0.5918, 0.6997], ["O", 0.9877, 0.9906, 0.632], ["O", 0.9628, 0.1686, 0.7278], ["O", 0.45, 0.6512, 0.9774], ["Ti", 0.0094, 0.6295, 0.5628], ["O", 0.8557, 0.4295, 0.9783], ["Ti", 0.2551, 0.4613, 0.5054], ["O", 0.8929, 0.9185, 0.6999], ["O", 0.0119, 0.2334, 0.5055], ["O", 0.6928, 0.5754, 0.8159], ["Ti", 0.7648, 0.7442, 0.8327]]}, "definitions": "The barrier for holes is the channel's valence edge less the insulator's, and that for electrons is the insulator's conduction edge less the channel's. By our own rule, the glass's valence edge passes over one filled level for every 20 anions, which in oxides usually puts it 0.2 to 0.7 eV under the highest, and with nitrogen can put it further. Its conduction edge passes over up to as many empty levels that are spread over fewer than ten atoms.", "run_times": ["r²SCAN and HSE06 on the channel's crystal in our DFT code (8 atoms): 9 s on 16 vCPUs (AMD EPYC).", "melt, quench and vibrations of the glass with PET-MAD, 6 runs (105 atoms): 1,273 to 3,228 s each on 4 vCPUs (AMD EPYC, Intel Xeon).", "r²SCAN relaxation of the glass in our DFT code, 6 runs (105 atoms): 143 to 1,404 s each on 16 vCPUs (AMD EPYC, Intel Xeon).", "levels of the glass in our DFT code, once with HSE06 and twice with dielectric-dependent PBE0, 6 runs (105 atoms): 282 to 732 s each on 16 vCPUs (AMD EPYC).", "melt and quench of the insulator on the channel with PET-MAD, 10 runs (234 atoms): 1,028 to 2,105 s each on 16 vCPUs (AMD EPYC, Intel Xeon).", "r²SCAN relaxation of the stack in our DFT code, 10 runs (234 atoms): 140 to 451 s each on 16 vCPUs (Intel Xeon)."]}